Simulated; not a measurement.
{"formula": "Pu3SnC", "space_group": "Pm-3m", "property": "magnetic ground state among collinear orders", "method": {"name": "r²SCAN", "program": "dft", "known_error": "On compounds of Ce, Yb and the actinides in our tests, it told rightly whether a magnet has a net moment or is an antiferromagnet in 29 of 41, and gave moments to 30 of 43 that have no magnetic order."}, "notes": ["The moments are spins alone, and a site's is that within a sphere whose radius is about 0.4 of its atom's shortest bond.", "The values with spin–orbit coupling rest on a further run, with no atom moved and the spins started along c. All the others leave it out. A small change in an actinide's spin doesn't show that the coupling matters little.", "The polarisation is averaged over about 0.1 eV.", "A partly filled 5f shell has several states in r²SCAN, and a calculation can end in one that is up to 0.1 eV per atom above the lowest, with another gap and another ranking of the magnetic orders. In our tests, r²SCAN's volumes for metals with moments on plutonium ran from 6% too small to 10% too large.", "The moments on plutonium are the spins alone, without the orbital moment, which opposes the spin and is usually as large or larger. The real moments on plutonium, and their order, may be quite different, and in many such metals they vanish. With five 5f electrons plutonium's real moment is about 1 μB at most, and with six it is zero, so a larger spin here doesn't mean a larger real moment.", "The fillings of the 5f orbitals in these states weren't compared, so some of the difference between them may not be a coupling of the spins.", "r²SCAN can give a metal moments that are too large, or that the real one lacks, and can choose the wrong order."], "caution": "Some of these results are doubtful; see the notes after them.", "structure": {"cell": {"a": 4.914}, "sites": [["Pu", "3c", 0, 0.5, 0.5], ["Sn", "1a", 0, 0, 0], ["C", "1b", 0.5, 0.5, 0.5]], "relaxed_in": "r²SCAN", "starting_structure": "a calculated one from the Open Quantum Materials Database"}, "values": {"magnetic_order": "ferromagnetic", "kind_of_order_is_decided_in_this_method": true, "net_moment_μB_per_formula_unit": 15.95, "magnetisation_T": 1.57, "site_moments_μB": {"Pu": 4.51, "Sn": -0.27, "C": -0.45}, "spin_polarisation_at_fermi_level_percent": 94, "with_spin_orbit": {"sizes_of_spin_moments_μB": {"Pu": 4.3, "Sn": 0.26, "C": 0.43}, "net_spin_moment_μB_per_formula_unit": 15.44}, "without_it_on_the_same_k_points": {"sizes_of_spin_moments_μB": {"Pu": 4.5, "Sn": 0.27, "C": 0.45}, "net_spin_moment_μB_per_formula_unit": 15.91}, "list_of_orders": [{"order": "parallel spins", "energy_meV_per_magnetic_atom": 0}, {"order": "spins opposed in 1/4 of the Pu–Pu pairs at 3.47 Å and half of the bridged Pu–Pu pairs at 4.91 Å", "energy_meV_per_magnetic_atom": 86}, {"order": "spins opposed in 1/3 of the Pu–Pu pairs at 3.47 Å and 1/3 of the bridged Pu–Pu pairs at 4.91 Å", "energy_meV_per_magnetic_atom": 96}]}, "ground_state": {"method": "r²SCAN", "program": "dft", "energy_above_hull_meV_per_atom": 0}, "notes_on_the_results": {"notes": ["By their coarse meshes of k-points, the list's energies can be several meV off.", "This is the lowest state found from six collinear starts. The list's distances and energies, per Pu, are from rougher runs with fewer k-points, on the structure relaxed from parallel spins. With the two compared states relaxed and with the full k-points, the best other state (spins opposed in 1/3 of the Pu–Pu pairs at 3.47 Å and 1/3 of bridged Pu–Pu at 4.91 Å) lies 80 meV per Pu higher. The list leaves out further states, from +184 up.", "It isn't a half-metal: the majority spin has a gap of 0.10 eV, but the Fermi level lies 0.18 eV above it. DFT can miss strong correlation in the 5f bands of plutonium, so the real states at the Fermi level may be quite different.", "Spin–orbit coupling takes the ground state's density of states at the Fermi level from 1.11 to 1.40 per eV per atom. So large a change may come from a sharp peak, and is then unreliable."]}}